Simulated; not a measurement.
{"formula": "Rb2LiCrCl6", "space_group": "P-3m1", "property": "effective masses", "method": {"name": "r²SCAN+U+rVV10 without spin–orbit coupling or phonons, as the bare bands' conductivity masses, averaged over each edge's carriers at 300 K", "program": "The DFT code and BoltzTraP2 26.3.1"}, "notes": ["A carrier's mass is the harmonic mean over directions.", "The distance to the next band is the least at one k-point, among the states within 0.1 eV of the edge.", "The masses are averaged over magnetic domains.", "The moments are held in their order, which a real crystal may have lost at 300 K. Another order, even of nearly the same energy, can halve or double a heavy mass.", "Values are capped at 50 mₑ. A heavier mass is only rough, and the interpolation's noise can make it far too light.", "These masses can depend strongly on the U, and with the same U two codes differed by a quarter in one of our tests. Real carriers in such a crystal may hop as small polarons, which are left out.", "The remaining notes are on the crystal's structure and ground state.", "In our tests on five chlorides and bromides, the gap in r²SCAN with a U was up to 1.5 eV too narrow.", "r²SCAN+U+rVV10 can choose the wrong magnetic order, or give one to a crystal that really has none."], "caution": "Some of these results are doubtful; see the notes after them.", "structure": {"cell": {"a": 6.897, "c": 5.929}, "sites": [["Rb", "2d", "1/3", "2/3", 0.2567], ["Li", "1a", 0, 0, 0], ["Cr", "1b", 0, 0, 0.5], ["Cl", "6i", 0.1602, 0.8398, 0.7326]], "relaxed_in": "r²SCAN+U+rVV10 (U = 1 eV on Cr)", "starting_structure": "a calculated one, made by putting other elements into a structure from the Materials Project or the Crystallography Open Database and relaxing it with the learned potential PET-OMat"}, "values": {"electron_mass_mₑ": 4.2, "electron_masses_by_direction_mₑ": {"in the ab plane": 2.8, "along c": "over 50"}, "electron_density_of_states_mass_mₑ": 7.9, "effective_density_of_conduction_states_at_300_K_per_cm3": 5.6e+20, "distance_to_the_next_conduction_band_of_its_spin_eV": 0.04, "hole_mass_mₑ": 6.4, "hole_masses_by_direction_mₑ": {"in the ab plane": 6.5, "along c": 6.2}, "hole_density_of_states_mass_mₑ": 6.8, "effective_density_of_valence_states_at_300_K_per_cm3": 4.4e+20, "distance_to_the_next_valence_band_of_its_spin_eV": 0.0}, "ground_state": {"method": "r²SCAN+U+rVV10", "program": "dft", "energy_above_hull_meV_per_atom": 0, "magnetic_order": "antiferromagnetic"}, "notes_on_the_results": {"notes": ["Electrons: 2.81 mₑ in the ab plane and 180 along c, with a harmonic mean of 4.18. Their density-of-states mass, with all bands and valleys, is 7.88 mₑ. At the edge's own wavevector, the next band of its spin lies 0.18 eV higher. Among the states within 0.1 eV of the edge, that vertical distance falls to about 0.04 eV.", "The magnetic cell is twice as large as the crystal's primitive cell. That folds the bands, so the next band can be the same one, brought from another wavevector."], "on_the_method": {"known_error": "We have no test on magnets or on bands as narrow as its electrons' and holes', whose masses depend strongly on the functional and the U, and whose real carriers often hop as small polarons."}}, "run_times": {"this_property": ["r²SCAN+U+rVV10 single point with band energies, 6 runs (20 atoms, 144 k-points, spin-polarised): from 32 s (bands at 35 k-points) to 2.4 min (bands at 320 k-points) on 16 vCPUs (Intel Xeon), summing to 10 min.", "BoltzTraP2, band interpolation and Boltzmann transport (20 atoms, 26 bands, 508 irreducible k-points): 8 s on 4 vCPUs (Intel Xeon).", "Together these used 2.7 vCPU-hours."]}}